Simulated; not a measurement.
{"formula": "Rb4Fe2S5", "space_group": "P-1", "property": "Bader charges", "method": {"name": "r²SCAN+rVV10, with Bader's analysis of the density", "program": "our DFT code", "known_error": "In our tests on over 100 crystals, our DFT code's and VASP's mean charges of an element differed by 0.01 e in the median, and by about 0.3 e at most, in perchlorates, where our DFT code's match a calculation with all the electrons."}, "notes": ["Sites are numbered by element in the order of the structure's list, and are given only where an element's atoms differ by 0.05 e or more.", "A Bader charge is not an oxidation state: in a salt it's usually smaller, and in an alloy it also counts how the atoms share the space.", "Our own script averages the atoms' charges, and gives any maximum of the density on a bond between two like atoms of a non-metal or metalloid to those atoms.", "The remaining notes are on the crystal's structure and ground state.", "Without a U, the gap in r²SCAN+rVV10 of a compound with moments on an open d shell can be several times too narrow.", "r²SCAN+rVV10 can choose the wrong magnetic order, or give one to a crystal that really has none."], "structure": {"cell": {"a": 7.27, "b": 8.558, "c": 10.34, "alpha": 77.73, "beta": 85.51, "gamma": 81}, "sites": [["Rb", "2i", 0.0492, 0.1101, 0.2538], ["Rb", "2i", 0.2188, 0.575, 0.3713], ["Rb", "2i", 0.4033, 0.7902, 0.9898], ["Rb", "2i", 0.4161, 0.8342, 0.5838], ["Fe", "2i", 0.0915, 0.4188, 0.9043], ["Fe", "2i", 0.2689, 0.2341, 0.7174], ["S", "2i", 0.0861, 0.1614, 0.9025], ["S", "2i", 0.1476, 0.1975, 0.5368], ["S", "2i", 0.2034, 0.4485, 0.0932], ["S", "2i", 0.2694, 0.5023, 0.7226], ["S", "2i", 0.4491, 0.909, 0.259]], "relaxed_in": "r²SCAN+rVV10", "starting_structure": "a calculated one from the Materials Project"}, "values": {"mean_charges_e": {"Rb": 0.81, "Fe": 1.14, "S": -1.1}, "charges_of_unlike_sites_e": {"S1": -0.99, "S2": -1.19, "S3": -1.05, "S4": -1.09, "S5": -1.2}, "mean_basin_volumes_Å3": {"Rb": 28.3, "Fe": 11.9, "S": 34.7}}, "ground_state": {"method": "r²SCAN+rVV10", "program": "our DFT code", "energy_above_hull_meV_per_atom": 0, "magnetic_order": "antiferromagnetic"}, "run_times": {"this_property": ["Our DFT code, r²SCAN+rVV10 single point with Bader charges (22 atoms, 72 k-points, spin-polarised): 2.5 min on 16 vCPUs (AMD EPYC)."]}}